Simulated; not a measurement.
{"fragment": "SiH3SiHSiH3", "formula": "Si3H7", "face": "C54-TiSi₂(131)", "about": "Part of a network of reactions for the thermal atomic layer deposition of TiSi2 on itself. The slab was cut from the crystal at rev-vdW-DF2's lattice (a = 4.805, b = 8.267, c = 8.541 Å), and is 7.5 Å thick, with its lowest 50% of atoms held and Si and Ti outermost. In rev-vdW-DF2 its surface energy is 10% above that of the lowest face that was tried, (111), at chemical potentials midway between those of the film's equilibria with its two neighbouring solids. In rev-vdW-DF2's tests of this slab with Cl, CO and an adatom, a finer k-mesh than the energies' moved an energy of adsorption by up to 0.01 eV (0.8%), a wider cell (where the site was the same) by 0.008 eV (0.5%), and more held layers by 0.01 eV (0.7%), where the percentages are of those energies' mean size. By rev-vdW-DF2's static energies this ending would take up more Si even at the film's Si-poor limit, so a lone fragment here binds to a face that would probably be partly covered. The film is taken to be this form of the crystal, though it may grow in another, or be amorphous.", "method": "Plane-wave PAW DFT. rev-vdW-DF2 made the structures and vibrations, from starts that learned potentials proposed, and r²SCAN+rVV10, optB88-vdW and RPBE are single points on those structures. optB88-vdW is close kin to rev-vdW-DF2, so their agreement shows little, and RPBE has no dispersion, so it binds large fragments too weakly. A star marks what is adsorbed. Each fragment is alone in its cell on a clean face, where a film that grows is crowded and rough. Energies are electronic, with no zero-point energy unless they say so. The slab is Ti24Si48, with its lowest 36 atoms held, in a cell of 1.11 nm² by 25 Å, with a dipole correction. Its k-mesh is 2×2 shifted for structures and 3×3 shifted for energies, which are extrapolated from a Gaussian smearing of 0.2 eV. Each energy had a search for lower electronic states. rev-vdW-DF2's also tested for a magnet, and the other methods have spin only where it found one. Free molecules and solids were relaxed in rev-vdW-DF2 too, in cells and meshes of their own, and each method has one cutoff for them and the slab. Atoms count as bonded within 1.22 times the sum of their covalent radii plus 0.1 Å, and hollows of different stacking aren't told apart. Wavenumbers are with the slab held still, so by the reduced mass the stretch of a bond to one of its atoms is too low, by up to about half where that atom is much the lighter.", "search": "The learned potential PET-MAD relaxed 112 starts, which were made by docking it at random sites. It then tried 64 changes to the lowest. Another learned potential relaxed 144 more starts. DFT relaxed 4 of the proposed structures.", "known_errors": ["Against 9 binding energies of H, O and small molecules on Ru, Rh and Ir, derived from measurements, the mean absolute error was 0.33 eV (29% of the mean size) in rev-vdW-DF2, 0.49 (43%) in r²SCAN+rVV10, 0.33 (29%) in optB88-vdW and 0.29 (25%) in RPBE. In rev-vdW-DF2, all of them were too strong. RPBE's error is mostly that of NH₃ and two alkanes, which it binds too weakly or not at all. In rev-vdW-DF2, 7 differences between them of over 0.2 eV (0.61 on average) were 25% off, and 100% had the right sign. So rev-vdW-DF2 missed our pass mark (0.2 eV and 25%, with differences under 50% off and 85% right in sign). Trends between faces are barely tested. No measured case had a halogen, a precursor or a large ligand, or was on Mo or a compound.", "A random 75 early fragments were searched again, about three times as hard and from another seed. In rev-vdW-DF2 that found a state over 0.1 eV lower (3% of a mean formation energy) in 6 of them, by at most 0.8 eV. The larger ones among them had had about 50 to 65 starts on PET-MAD, where later ones have 112."], "first_starts_that_became_something_else_on_PET-MAD": {"SiH3SiH* + SiH3*": 9, "SiH3SiHSiH2* + H*": 4, "SiH3SiSiH3* + H*": 2}, "formation_energy_eV": {"reaction": "3 SiH4(g) → SiH3SiHSiH3* + 2.5 H2(g)", "rev-vdW-DF2": -2.46, "r²SCAN+rVV10": -2.6, "optB88-vdW": -2.11, "RPBE": -0.99, "range": "1.61 eV, 79% of their mean size (0.49 eV without RPBE)", "signs": "agree"}, "in_rev-vdW-DF2": {"bonded": "Si to 1 Si and 2 Ti; H to 1 Ti (×3); Si to 2 Si and 1 Ti; Si to 2 Ti", "bonds_to_the_slab_Å": {"Si1–Si(s)": [2.51], "Si1–Ti(s)": [2.64, 2.79], "H3–Ti(s)": [1.93], "H4–Ti(s)": [1.84], "Si5–Si(s)": [2.36, 2.65], "Si5–Ti(s)": [2.66], "Si7–Ti(s)": [2.69, 2.71], "H8–Ti(s)": [1.89]}, "own_bonds_Å": {"Si1–H2": 1.5, "Si1–H3": 1.65, "Si1–H4": 1.67, "Si1–Si5": 2.48, "Si5–H6": 1.51, "Si5–Si7": 2.6, "Si7–H8": 1.63, "Si7–H9": 1.5, "Si7–H10": 1.51}, "bader_charge_e": -1.06, "bader_charges_e": {"Si1": 1.31, "Si5": 0.44, "Si7": 1.52}, "work_function_eV": {"clean": 4.38, "with_it": 4.65}, "d_band_centre_of_the_bonded_atoms_when_clean_eV": 1.09, "largest_move_of_a_slab_atom_Å": 0.64, "wavenumbers_cm-1": "105 148 172 197 224 244 265 302 333 373 398 425 475 506 560 583 667 693 795 890 1172 1222 1286 1361 1440 1471 2024 2050 2089 2113", "poses_and_their_eV_above_it_on_the_structures_mesh": [["Si to 1 Si and 2 Ti; H to 1 Ti (×3); Si to 2 Si and 1 Ti; Si to 2 Ti", 0.0], ["Si to 1 Ti; H to 1 Ti (×2); Si to 1 Si and 1 Ti; Si to 2 Ti", 0.22], ["Si to 2 Ti; H to 1 Ti (×3); Si to 3 Si and 2 Ti; Si to 1 Ti", 0.22], ["Si to 3 Si and 2 Ti; H to 1 Ti (×3); Si to 2 Ti", 0.26]], "structure_Å": "Si1 0.00 0.00 1.67; H2 -0.37 -0.40 3.06; H3 -0.73 1.47 1.73; H4 0.04 -1.59 1.14; Si5 2.40 0.60 1.65; H6 2.91 0.60 3.07; Si7 2.59 3.17 1.92; H8 2.45 4.79 1.78; H9 3.69 3.24 2.93; H10 1.33 2.95 2.72; Ti(s) -0.55 -1.29 -0.58; Ti(s) -1.50 1.63 -0.04; Si(s) 0.90 0.83 -0.53; Ti(s) 3.08 2.04 -0.49; Si(s) 3.65 -0.63 0.07; Ti(s) 2.19 4.92 -0.08"}, "run_times": ["a search for a fragment's poses with the learned potential PET-MAD (82 atoms): 730 s on 16 vCPUs (Intel Xeon).", "relaxations with a learned potential, and not DFT (82 atoms): 15 s on one shared H100.", "rev-vdW-DF2 relaxation of a slab, 5 runs (72 to 82 atoms): 31 to 171 s each on 16 vCPUs (AMD EPYC, Intel Xeon).", "rev-vdW-DF2 single point on a slab, with a search for lower electronic states, 3 runs (72 to 82 atoms): 14 to 344 s each on 16 vCPUs (AMD EPYC).", "r²SCAN+rVV10 single point on a slab, with a search for lower electronic states, 2 runs (72 to 82 atoms): 104 to 119 s each on 16 vCPUs (AMD EPYC).", "optB88-vdW single point on a slab, with a search for lower electronic states, 2 runs (72 to 82 atoms): 31 to 95 s each on 16 vCPUs (AMD EPYC, Intel Xeon).", "RPBE single point on a slab, with a search for lower electronic states, 2 runs (72 to 82 atoms): 32 to 40 s each on 16 vCPUs (Intel Xeon).", "rev-vdW-DF2 force constants of an adsorbate by finite differences in the DFT code, 2 runs (82 atoms): 540 to 2,306 s each on 16 vCPUs (Intel Xeon)."]}